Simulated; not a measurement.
{"material": "amorphous SiO₂/largely crystalline HfO₂ with an oxide layer of 75% Ge and 25% Al", "family": "dipole layers between amorphous silica and largely crystalline hafnia", "design": {"dopant": "Ge", "codopant": "Al", "share": 25}, "added_cations_1e14_per_cm2": {"Al": 1.81, "Ge": 5.44}, "method": "Learned potentials made this structure. NEP89 quenched the two films, and PET-MAD relaxed them, and then, with every mass set to 25 u, melted the middle of the stack at 5000 K, held it at 3200 K for 4.5 ps, cooled it to 1400 K in 9 ps and then to 100 K, and relaxed it. r²SCAN at 500 eV (PAW, Γ point, dipole correction) then relaxed it for up to 12 steps, towards 0.12 eV/Å. Atoms tagged 0 stayed where the potentials put them, and those tagged 2 moved as one body. The undoped stacks' and crystalline oxides' values were calculated beforehand in the DFT code, with the same PAW files. A threshold shift is the vacuum step of a blank, which is the same stack with a layer of HfO₂, less this stack's.", "check_against_measurements": "This method missed its check: for six elements, differences between mean shifts were 0.32 V off, where 0.25 was allowed and predicting no change gives 0.44. That supports a large change's direction, and not its size. The other quantities are unchecked. Measured with Al alone, in other stacks: +40 mV for each 10¹⁴/cm² (Suarez-Segovia et al., IEEE Electron Device Letters), and +0.12 V for 0.56 nm of its oxide (Zheng et al., IEEE Transactions on Electron Devices, 2022). No measured shift was compared for Ge.", "limits": "There is no silicon channel, gate metal or fixed charge, and the layer was put at the interface by hand. The potentials have no explicit long-range electrostatics. PET-MAD's energies favour large dipoles more than r²SCAN's do, so it probably exaggerates differences between layers. The slab's free faces can set its gap. The melt's height is fixed by an assumed volume for each oxide, which the added thickness mostly repeats.", "note": "This is one small glass. Its step scatters from glass to glass by 0.6 to 1.2 V, depending on the layer, so only the mean of many is a prediction. A state's shares are as the DFT code divides it among the atoms, and another division would give other shares.", "zero_of_the_shifts": "The blank only adds HfO₂ to HfO₂, which should shift nothing, yet its vacuum step lies 0.26 ± 0.05 V from that of the stack with no layer, for an unknown cause. So the zero of these shifts is unsure by about that much, and those from the blank were mostly more negative than the measured ones.", "threshold_shift_of_all_cells_V": {"mean": 0.017, "standard_error": 0.077, "cells": 126, "mean_from_the_stack_with_no_layer": 0.277}, "r2SCAN": {"vacuum_step_hafnia_less_silica_eV": -1.077, "slab_gap_eV": 3.808, "highest_filled_state_shares": {"O": 0.95, "Si": 0.0, "Hf": 0.05, "Al": 0.0, "Ge": 0.0}, "lowest_empty_state_shares": {"O": 0.61, "Si": 0.04, "Hf": 0.1, "Al": 0.01, "Ge": 0.24}, "threshold_shift_V": -0.867, "largest_force_left_eV_per_angstrom": 0.081, "dopants": {"Al": {"effective_coordination_number": 3.86, "oxygen_bond_angstrom": 1.76, "share_of_its_oxygens_on_Si": 0.5, "share_of_its_oxygens_on_Hf": 0.5}, "Ge": {"effective_coordination_number": 4.39, "oxygen_bond_angstrom": 1.788, "share_of_its_oxygens_on_Si": 0.42, "share_of_its_oxygens_on_Hf": 0.54}}, "Si_O_Si_bridges": 40, "oxygens_on_one_Si": 16, "O_O_bonds": 0}, "structure_from_the_learned_potentials": {"cell_angstrom": [10.5, 10.5, 29.0], "elements": "O O O O O Si Si O Si Si Si Si O O O O O O Si O O O Si O Si Si O Si Si O O O O O O Si O O O O Si O O O O Si Si Si O O O Si Si Si O O O O O O O Si O O O Si O O Si Si O O Hf Hf O Hf Hf O Hf O O O O O Hf O O O O Hf O O Hf Hf Hf Hf Hf O Hf O O Hf Hf O O O O O O O O Hf O O Hf O Hf O O O O O Hf O O Hf O O O O O Hf O O O O Hf O Hf O O O Hf O Al Ge Ge Al Ge O Ge O O O O O Ge O O O O O O O Ge O O", "tags": "11100010101011010011110001001100010111001110101101010011110111000111000021212112221112111112212111112221211122222222222121111112212221112112122211111111111111111111111", "positions_angstrom": [[7.045, 0.472, 9.77], [1.895, 5.682, 10.773], [9.491, 10.286, 10.521], [3.056, 2.138, 5.291], [9.836, 2.84, 7.584], [6.588, 8.017, 8.54], [9.119, 6.444, 12.274], [6.633, 6.939, 7.336], [2.655, 8.25, 9.246], [5.746, 5.693, 6.848], [5.183, 3.984, 15.035], [9.728, 3.36, 6.029], [6.456, 1.434, 12.168], [2.17, 4.321, 13.703], [7.892, 8.933, 8.386], [1.655, 0.024, 11.239], [4.562, 0.267, 6.458], [6.863, 2.815, 7.524], [6.157, 6.861, 11.476], [9.667, 5.202, 13.114], [2.083, 2.309, 18.007], [6.482, 7.422, 10.012], [1.737, 2.535, 6.125], [1.404, 1.349, 7.201], [3.181, 6.99, 6.704], [0.66, 6.409, 9.918], [0.522, 5.616, 8.533], [4.098, 9.515, 7.325], [7.127, 0.944, 13.578], [3.562, 9.738, 12.918], [2.936, 9.624, 8.476], [5.341, 8.984, 8.214], [10.031, 4.957, 6.154], [10.278, 1.886, 12.109], [1.696, 6.51, 6.303], [0.228, 0.808, 10.964], [3.473, 8.062, 10.629], [3.266, 6.963, 12.984], [3.284, 7.019, 8.338], [5.412, 4.876, 8.21], [3.112, 0.43, 11.887], [0.539, 1.742, 9.673], [8.374, 1.929, 13.945], [1.871, 3.975, 6.893], [4.956, 5.726, 11.281], [6.883, 3.196, 5.929], [9.971, 1.777, 13.715], [2.919, 2.843, 13.898], [3.531, 8.483, 6.202], [4.527, 3.14, 13.826], [0.426, 2.668, 5.169], [4.234, 8.344, 13.32], [5.512, 3.273, 8.324], [0.095, 1.511, 8.156], [1.098, 7.937, 9.536], [7.515, 6.266, 12.072], [9.825, 6.465, 10.801], [3.982, 4.56, 18.232], [6.562, 4.777, 5.8], [4.374, 0.623, 10.841], [4.225, 5.242, 15.304], [8.446, 10.265, 9.217], [9.449, 0.382, 8.058], [4.343, 6.039, 6.124], [8.344, 2.953, 5.321], [5.891, 1.277, 10.655], [5.628, 2.684, 9.838], [5.579, 8.018, 12.473], [0.892, 5.282, 6.994], [4.426, 1.811, 6.082], [4.299, 2.592, 7.505], [5.72, 2.302, 5.234], [7.396, 1.683, 23.401], [0.559, 7.942, 19.698], [2.143, 0.54, 23.82], [9.218, 4.944, 18.386], [3.895, 1.69, 23.401], [2.385, 6.936, 19.69], [0.226, 5.062, 14.765], [2.14, 5.793, 23.828], [0.392, 2.943, 21.822], [9.143, 8.233, 23.77], [5.528, 4.046, 20.173], [6.153, 0.801, 14.845], [3.767, 2.872, 19.595], [5.648, 0.54, 23.824], [5.35, 9.396, 16.746], [1.396, 6.584, 14.848], [4.779, 1.571, 18.508], [5.88, 5.197, 18.648], [7.708, 8.696, 17.79], [0.39, 5.469, 22.014], [3.89, 6.943, 23.398], [5.886, 1.197, 16.861], [9.143, 9.601, 22.292], [2.295, 5.621, 18.059], [7.225, 8.069, 19.736], [6.677, 4.599, 14.608], [0.524, 2.76, 19.725], [5.356, 7.023, 19.274], [9.14, 5.791, 23.831], [0.392, 1.686, 23.401], [5.644, 9.604, 22.296], [5.66, 9.342, 20.172], [5.642, 5.796, 23.828], [2.042, 9.388, 20.208], [3.216, 7.152, 17.179], [9.442, 4.092, 20.137], [7.395, 0.218, 22.003], [5.642, 2.982, 23.776], [9.144, 2.978, 23.784], [2.142, 9.607, 22.292], [2.14, 8.234, 23.764], [0.392, 8.195, 21.811], [7.393, 6.94, 23.4], [0.392, 0.222, 22.006], [9.142, 4.35, 22.309], [7.402, 2.941, 21.822], [5.639, 8.236, 23.77], [0.547, 9.125, 18.106], [3.894, 8.195, 21.812], [0.465, 0.842, 16.772], [1.805, 0.304, 18.603], [2.253, 1.513, 20.198], [2.289, 9.554, 15.629], [9.254, 10.261, 17.925], [7.775, 6.191, 19.27], [7.398, 8.19, 21.814], [3.892, 5.468, 22.015], [5.453, 3.053, 16.314], [3.896, 0.221, 22.008], [5.643, 4.356, 22.306], [2.145, 2.981, 23.776], [0.228, 6.277, 18.528], [9.098, 9.004, 19.92], [0.025, 2.921, 14.822], [0.391, 6.942, 23.398], [9.162, 5.585, 16.067], [3.879, 8.359, 19.671], [9.142, 0.535, 23.822], [10.308, 0.891, 19.256], [7.395, 5.467, 22.014], [2.14, 4.354, 22.305], [3.895, 2.943, 21.819], [2.901, 5.854, 14.403], [8.707, 8.871, 14.251], [3.563, 8.71, 16.414], [0.696, 10.13, 15.475], [7.446, 5.304, 15.971], [7.411, 7.89, 14.957], [1.122, 2.662, 16.498], [0.184, 0.371, 14.016], [3.362, 9.577, 18.084], [2.47, 2.197, 15.321], [7.727, 0.938, 17.474], [2.037, 4.19, 19.963], [6.625, 8.219, 16.462], [7.407, 4.331, 17.491], [6.313, 6.491, 16.768], [10.257, 3.286, 17.817], [7.862, 10.01, 13.261], [4.384, 8.073, 14.891], [9.608, 9.289, 15.734], [9.478, 7.815, 13.099], [3.363, 6.428, 11.275], [1.456, 4.501, 16.482], [2.743, 1.797, 12.676]]}, "structure_after_r2SCAN": {"cell_angstrom": [10.5, 10.5, 29.0], "elements": "O O O O O Si Si O Si Si Si Si O O O O O O Si O O O Si O Si Si O Si Si O O O O O O Si O O O O Si O O O O Si Si Si O O O Si Si Si O O O O O O O Si O O O Si O O Si Si O O Hf Hf O Hf Hf O Hf O O O O O Hf O O O O Hf O O Hf Hf Hf Hf Hf O Hf O O Hf Hf O O O O O O O O Hf O O Hf O Hf O O O O O Hf O O Hf O O O O O Hf O O O O Hf O Hf O O O Hf O Al Ge Ge Al Ge O Ge O O O O O Ge O O O O O O O Ge O O", "tags": "11100010101011010011110001001100010111001110101101010011110111000111000021212112221112111112212111112221211122222222222121111112212221112112122211111111111111111111111", "positions_angstrom": [[7.086, 0.47, 9.733], [1.987, 5.603, 10.704], [9.536, 10.201, 10.486], [3.056, 2.138, 5.291], [9.836, 2.84, 7.584], [6.588, 8.017, 8.54], [9.196, 6.283, 12.276], [6.633, 6.939, 7.336], [2.676, 8.248, 9.264], [5.746, 5.693, 6.848], [5.312, 3.72, 14.954], [9.728, 3.36, 6.029], [6.544, 1.335, 12.13], [2.284, 4.127, 13.678], [7.892, 8.933, 8.386], [1.723, -0.11, 11.154], [4.562, 0.267, 6.458], [6.863, 2.815, 7.524], [6.238, 6.777, 11.45], [9.733, 5.039, 13.119], [2.192, 1.97, 17.944], [6.539, 7.415, 10.012], [1.737, 2.535, 6.125], [1.404, 1.349, 7.201], [3.181, 6.99, 6.704], [0.723, 6.356, 9.929], [0.522, 5.616, 8.533], [4.098, 9.515, 7.325], [7.206, 0.743, 13.501], [3.596, 9.587, 12.897], [2.936, 9.624, 8.476], [5.341, 8.984, 8.214], [10.031, 4.957, 6.154], [10.363, 1.729, 12.107], [1.696, 6.51, 6.303], [0.293, 0.694, 10.926], [3.543, 8.015, 10.611], [3.314, 6.802, 12.913], [3.284, 7.019, 8.338], [5.412, 4.876, 8.21], [3.17, 0.278, 11.846], [0.569, 1.687, 9.67], [8.457, 1.696, 13.938], [1.871, 3.975, 6.893], [5.045, 5.648, 11.2], [6.883, 3.196, 5.929], [10.053, 1.553, 13.699], [3.009, 2.64, 13.86], [3.531, 8.483, 6.202], [4.62, 2.888, 13.759], [0.426, 2.668, 5.169], [4.263, 8.184, 13.288], [5.512, 3.273, 8.324], [0.095, 1.511, 8.156], [1.134, 7.902, 9.596], [7.588, 6.169, 12.048], [9.898, 6.324, 10.811], [4.076, 4.197, 18.157], [6.562, 4.777, 5.8], [4.447, 0.509, 10.83], [4.382, 5.006, 15.198], [8.47, 10.24, 9.206], [9.449, 0.382, 8.058], [4.343, 6.039, 6.124], [8.344, 2.953, 5.321], [5.929, 1.229, 10.632], [5.622, 2.642, 9.83], [5.628, 7.897, 12.465], [0.892, 5.282, 6.994], [4.426, 1.811, 6.082], [4.299, 2.592, 7.505], [5.72, 2.302, 5.234], [7.494, 1.269, 23.32], [0.645, 7.605, 19.618], [2.241, 0.125, 23.74], [9.323, 4.598, 18.345], [3.993, 1.276, 23.32], [2.478, 6.574, 19.648], [0.362, 4.83, 14.731], [2.238, 5.379, 23.748], [0.49, 2.529, 21.741], [9.241, 7.818, 23.689], [5.638, 3.673, 20.084], [6.215, 0.531, 14.741], [3.872, 2.506, 19.514], [5.746, 0.125, 23.743], [5.465, 9.089, 16.675], [1.528, 6.349, 14.851], [4.894, 1.24, 18.406], [5.974, 4.822, 18.561], [7.832, 8.353, 17.733], [0.488, 5.054, 21.933], [3.989, 6.529, 23.318], [5.986, 0.893, 16.764], [9.242, 9.186, 22.211], [2.407, 5.284, 18.038], [7.33, 7.687, 19.667], [6.82, 4.296, 14.53], [0.621, 2.389, 19.657], [5.458, 6.645, 19.18], [9.239, 5.377, 23.751], [0.49, 1.272, 23.321], [5.742, 9.19, 22.215], [5.76, 8.947, 20.096], [5.741, 5.381, 23.747], [2.135, 9.02, 20.12], [3.348, 6.835, 17.165], [9.528, 3.703, 20.067], [7.493, -0.196, 21.923], [5.74, 2.567, 23.695], [9.242, 2.564, 23.703], [2.24, 9.192, 22.211], [2.238, 7.82, 23.684], [0.49, 7.78, 21.731], [7.492, 6.526, 23.32], [0.49, -0.193, 21.925], [9.24, 3.936, 22.228], [7.5, 2.526, 21.742], [5.737, 7.821, 23.69], [0.63, 8.781, 18.012], [3.992, 7.781, 21.732], [0.56, 0.558, 16.698], [1.895, -0.044, 18.516], [2.357, 1.142, 20.116], [2.368, 9.282, 15.633], [9.344, 9.929, 17.831], [7.869, 5.81, 19.217], [7.496, 7.776, 21.733], [3.99, 5.053, 21.935], [5.559, 2.779, 16.232], [3.994, -0.193, 21.927], [5.741, 3.941, 22.225], [2.243, 2.566, 23.695], [0.325, 5.925, 18.488], [9.203, 8.629, 19.872], [0.127, 2.681, 14.789], [0.489, 6.528, 23.317], [9.284, 5.312, 16.029], [3.981, 7.979, 19.597], [9.24, 0.12, 23.741], [10.402, 0.54, 19.176], [7.493, 5.053, 21.934], [2.238, 3.939, 22.224], [3.993, 2.529, 21.738], [3.043, 5.672, 14.359], [8.767, 8.698, 14.181], [3.646, 8.408, 16.393], [0.784, 9.862, 15.405], [7.587, 4.964, 15.914], [7.471, 7.706, 14.851], [1.217, 2.382, 16.455], [0.248, 0.125, 13.96], [3.482, 9.254, 18.04], [2.567, 1.957, 15.264], [7.824, 0.602, 17.346], [2.139, 3.82, 19.895], [6.744, 7.916, 16.401], [7.534, 3.975, 17.41], [6.478, 6.179, 16.685], [10.369, 2.954, 17.742], [7.949, 9.821, 13.143], [4.39, 7.802, 14.838], [9.674, 9.059, 15.677], [9.602, 7.65, 13.076], [3.455, 6.353, 11.192], [1.564, 4.217, 16.444], [2.774, 1.638, 12.617]]}, "run_times": ["melt and quench of 2 cells with the learned potential PET-MAD, 64 runs (167 atoms): 1,915 to 5,042 s each on 4 vCPUs (AMD EPYC, Intel Xeon).", "r²SCAN relaxation, 128 runs (167 atoms): 102 to 1,306 s each on 16 vCPUs (AMD EPYC, Intel Xeon).", "HSE06 single point, 4 runs (167 atoms): 376 to 426 s each on 16 vCPUs (AMD EPYC)."]}